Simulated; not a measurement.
{"formula": "BaIr2B2", "space_group": "I4/mmm", "property": "surface energy and work function", "of": {"face": "(1 0 1)", "termination": "B, with Ir at 0.25 Å beneath it as cut"}, "method": {"name": "r²SCAN on a slab", "program": "dft", "known_error": "In our r²SCAN tests, work functions were 0.2 eV too low on average and up to 0.7 (37 faces of 16 crystals), and five elements' mean surface energies within 21% of measurement; compounds' are untested."}, "notes": ["Those differ slightly, which adds to the error of any difference between the runs, and can by itself fail a check.", "The surface stress is rough: in our test on one face of a metal, it went from 0.8 to 1.9 N/m with the mesh and the thickness.", "The slab is bare and stoichiometric. A learned potential (PET-OMat) chose its cut and starting positions, from which r²SCAN relaxed it. A reconstruction may have been missed, and no other thickness was tried.", "The values leave out spin–orbit coupling."], "caution": "Some of these results are doubtful; see the notes after them.", "values": {"surface_energy_J_per_m2": 1.5, "work_function_eV": 4.24, "tensile_surface_stress_averaged_over_directions_N_per_m": -1.0, "outer_atoms_move_out_from_slab_middle_A": {"B": 0.02}}, "structure": {"cell": {"a": 3.936, "c": 11.466}, "sites": [["Ba", "2a", 0, 0, 0], ["Ir", "4d", 0, 0.5, 0.25], ["B", "4e", 0, 0, 0.3174]], "relaxed_in": "r²SCAN", "starting_structure": "a calculated one from the Materials Project", "slab": {"atoms": 20, "thickness_A": 14.9, "surface_cell": {"a": 3.94, "b": 6.37, "gamma": 108.0}}}, "ground_state": {"method": "r²SCAN", "program": "dft", "energy_above_hull_meV_per_atom": 0, "magnetic_order": "none"}, "notes_on_the_results": {"notes": ["Relaxing moves B atoms by up to 1.0 Å, so the values are of a face that has rearranged, and may no longer end as it was cut.", "The cut breaks 16.8 Ba–B (3.48 Å), 8.4 Ba–Ir (3.48 Å), 8.4 Ir–B (2.11 Å), 8.4 Ir–Ir (2.78 Å) and 4.2 Ba–Ba (3.94 Å) bonds per nm², for the two new faces together."]}, "run_times": {"this_property": ["The learned potential PET-OMat, first guess at the structure, which DFT may not use (5 atoms): 11 s on 4 vCPUs (AMD EPYC).", "The learned potential PET-OMat, screening and relaxations of candidate slabs, 3 runs (at most 112 atoms): from 33 s (1 face) to 2.4 min (12 faces) on 16 vCPUs, summing to 3.5 min.", "r²SCAN relaxation in a fixed cell, 4 runs (cell with vacuum): from 32 s (30 atoms, 49 k-points, 5 steps) to 2.6 min (60 atoms, 25 k-points, 7 steps) on 16 vCPUs (AMD EPYC), summing to 4.9 min.", "r²SCAN single point (30 atoms, 100 k-points, cell with vacuum): 69 s on 16 vCPUs (AMD EPYC).", "r²SCAN single point, 5 runs: from 18 s (10 atoms, 1,200 k-points) to 2.5 min (60 atoms, 49 k-points, cell with vacuum) on 16 vCPUs (AMD EPYC), summing to 5.1 min.", "r²SCAN single point, 2 runs (5 atoms): 73 s (3,528 k-points) and 87 s (2,352 k-points) on 4 vCPUs (AMD EPYC).", "Together these used 4.1 vCPU-hours.", "These runs were for 4 cuts of its faces together."]}}